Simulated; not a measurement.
{"formula": "Li4ZnN3H3", "space_group": "Imm2", "property": "Bader charges", "method": {"name": "r²SCAN, with Bader's analysis of the density", "program": "our DFT code", "known_error": "In our tests on over 100 crystals, our DFT code's and VASP's mean charges of an element differed by 0.01 e in the median, and by about 0.3 e at most, in perchlorates, where our DFT code's match a calculation with all the electrons."}, "notes": ["Sites are numbered by element in the order of the structure's list, and are given only where an element's atoms differ by 0.05 e or more.", "A Bader charge is not an oxidation state: in a salt it's usually smaller, and in an alloy it also counts how the atoms share the space.", "Our own script averages the atoms' charges, and gives any maximum of the density on a bond between two like atoms of a non-metal or metalloid to those atoms.", "The remaining notes are on the crystal's structure and ground state.", "The gap in r²SCAN is typically 20 to 30% too narrow, by our tests."], "structure": {"cell": {"a": 3.59, "b": 10.448, "c": 4.697}, "sites": [["Li", "4d", 0, 0.3183, 0], ["Li", "4d", 0, 0.333, 0.4986], ["Zn", "2a", 0, 0, 0.0342], ["N", "2b", 0, 0.5, 0.7332], ["N", "4d", 0, 0.165, 0.761], ["H", "2b", 0, 0.5, 0.9504], ["H", "4d", 0, 0.1052, 0.5879]], "relaxed_in": "r²SCAN", "starting_structure": "a calculated one, made by putting other elements into a structure from the Materials Project or the Crystallography Open Database and relaxing it with the learned potential PET-OMat"}, "values": {"mean_charges_e": {"Li": 0.87, "Zn": 1.0, "N": -1.76, "H": 0.27}, "charges_of_unlike_sites_e": {"N1": -1.62, "N2": -1.83}, "mean_basin_volumes_Å3": {"Li": 3.0, "Zn": 12.0, "N": 17.8, "H": 3.5}}, "ground_state": {"method": "r²SCAN", "program": "our DFT code", "energy_above_hull_meV_per_atom": 1, "magnetic_order": "none"}, "run_times": {"this_property": ["Our DFT code, r²SCAN single point with Bader charges (11 atoms, 480 k-points): 23 s on 4 vCPUs (Intel Xeon)."]}}